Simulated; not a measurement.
{"formula": "Cu2AgAu2Al2", "space_group": "C2/m", "property": "Bader charges", "method": {"name": "r²SCAN, with Bader's analysis of the density", "program": "our DFT code", "known_error": "In our tests on over 100 crystals, our DFT code's and VASP's mean charges of an element differed by 0.01 e in the median, and by about 0.3 e at most, in perchlorates, where our DFT code's match a calculation with all the electrons."}, "notes": ["A Bader charge is not an oxidation state: in a salt it's usually smaller, and in an alloy it also counts how the atoms share the space.", "Our own script averages the atoms' charges, and gives any maximum of the density on a bond between two like atoms of a non-metal or metalloid to those atoms.", "Electrons between the atoms, as in an electride, count as an atom's unless the density has a maximum there.", "The values leave out spin–orbit coupling."], "values": {"mean_charges_e": {"Cu": -0.61, "Ag": -0.22, "Au": -1.0, "Al": 1.72}, "mean_basin_volumes_Å3": {"Cu": 14.5, "Ag": 17.4, "Au": 21.6, "Al": 7.2}}, "structure": {"cell": {"a": 9.079, "b": 3.068, "c": 7.472, "beta": 91.97}, "sites": [["Cu", "4i", 0.1418, 0, 0.4575], ["Ag", "2a", 0, 0, 0], ["Au", "4i", 0.2694, 0, 0.8157], ["Al", "4i", 0.4501, 0, 0.3045]], "relaxed_in": "r²SCAN", "starting_structure": "a calculated one from the Alexandria database"}, "ground_state": {"method": "r²SCAN", "program": "our DFT code", "energy_above_hull_meV_per_atom": 56, "magnetic_order": "none"}, "run_times": {"this_property": ["Our DFT code, r²SCAN single point with Bader charges (7 atoms, 864 k-points): 12 s on 16 vCPUs (AMD EPYC)."]}}